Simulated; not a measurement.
{"formula": "PtZn2Ga", "space_group": "P6_3/mmc", "property": "surface energy and work function", "of": {"face": "(0 0 0 1)", "termination": "Zn, with PtGa at 1.40 Å beneath it as cut"}, "method": {"name": "r²SCAN on a slab", "program": "dft", "known_error": "In our r²SCAN tests, work functions were 0.2 eV too low on average and up to 0.7 (37 faces of 16 crystals), and five elements' mean surface energies within 21% of measurement; compounds' are untested."}, "notes": ["The surface stress is rough: in our test on one face of a metal, it went from 0.8 to 1.9 N/m with the mesh and the thickness.", "The cut breaks 19.2 Zn–Zn (2.73 Å) and 12.8 Pt–Zn (2.61 Å) bonds per nm², for the two new faces together.", "The slab is bare and stoichiometric. A learned potential (PET-OMat) chose its cut and starting positions, from which r²SCAN relaxed it. A reconstruction may have been missed, and no other thickness was tried.", "The values leave out spin–orbit coupling."], "structure": {"cell": {"a": 4.242, "c": 8.019}, "sites": [["Pt", "2c", "1/3", "2/3", 0.25], ["Zn", "4f", "1/3", "2/3", 0.5755], ["Ga", "2b", 0, 0, 0.25]], "relaxed_in": "r²SCAN", "starting_structure": "a calculated one from the Alexandria database", "slab": {"atoms": 16, "thickness_A": 16.0, "surface_cell": {"a": 4.24, "b": 4.24, "gamma": 120.0}}}, "values": {"surface_energy_J_per_m2": 1.04, "work_function_eV": 4.12, "tensile_surface_stress_averaged_over_directions_N_per_m": 1.1, "outer_atoms_move_out_from_slab_middle_A": {"Zn": -0.27}}, "ground_state": {"method": "r²SCAN", "program": "dft", "energy_above_hull_meV_per_atom": 2, "magnetic_order": "none"}, "run_times": {"this_property": ["The learned potential PET-OMat, first guess at the structure, which DFT may not use (8 atoms): 10 s on 4 vCPUs (AMD EPYC).", "The learned potential PET-OMat, screening and relaxations of candidate slabs, 3 runs (at most 112 atoms): from 34 s (1 face) to 7.2 min (13 faces) on 16 vCPUs, summing to 8.8 min.", "r²SCAN relaxation in a fixed cell, 3 runs (cell with vacuum): from 7 s (16 atoms, 81 k-points, 5 steps) to 2.3 min (32 atoms, 36 k-points, 8 steps) on 16 vCPUs, summing to 2.7 min.", "r²SCAN single point, 2 runs (cell with vacuum): 36 s (24 atoms, 91 k-points) and 61 s (32 atoms, 65 k-points) on 16 vCPUs (Intel Xeon).", "r²SCAN single point, 4 runs: from 15 s (8 atoms, 1,521 k-points) to 71 s (8 atoms, 1,560 k-points) on 4 vCPUs (Intel Xeon), summing to 2.5 min.", "Together these used 3.7 vCPU-hours.", "These runs were for 3 cuts of its faces together."]}}